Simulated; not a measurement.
{"formula": "RbIn2NpBr6", "space_group": "R3", "property": "refractive index and optical absorption", "method": {"name": "r²SCAN+rVV10 by independent particles, moved to HSE06's gap, without excitons, local fields, phonons or spin–orbit coupling", "program": "dft", "known_error": "We have no test on magnets, and in our tests on 54 other crystals with direct gaps over 1.2 eV, it missed the refractive index measured below the gap by 3% on average."}, "notes": ["In a magnet one shift for all transitions is crude, and those within an ion's own shell, which colour many such crystals, are missing. With Np, spin–orbit coupling could lower the edge by anything from almost nothing to about 1.2 eV, and no value from this spectrum is corrected for that. If p, d or f levels of Np form a band edge, spin–orbit coupling mixes them, which can brighten a weak or forbidden transition, though not one that parity forbids, and can shrink the spread between polarisations. r²SCAN+rVV10 misplaces the f levels of Np, so the transitions from or to them are unreliable.", "Spin–orbit coupling, which is left out, splits a partly filled f shell, and may change the gap and this spectrum markedly.", "The onsets share the error of HSE06's gap. We have no test on such magnets, and in our tests on four magnetic dioxides of actinides HSE06 missed the measured gap by 0.3 eV on average.", "Coordinates of k are in the reciprocal axes of the conventional cell.", "The remaining notes are on the crystal's structure and ground state.", "A partly filled 5f shell has several states in r²SCAN, and a calculation can end in one that is up to 0.1 eV per atom above the lowest, with another gap and another ranking of the magnetic orders.", "The ground state's moments on neptunium are the spins alone, without the orbital moments that spin–orbit coupling brings. The real moments on neptunium, and their order, may be quite different, or they may vanish.", "r²SCAN puts the filled 5f levels of neptunium too high and the empty ones too low, so the real gap may be much wider than r²SCAN's, as it was by 1.5 to 2 eV in our tests of three dioxides.", "r²SCAN+rVV10 can choose the wrong magnetic order, or give one to a crystal that really has none."], "caution": "Some of these results are doubtful; see the notes after them.", "values": {"refractive_index_at_long_wavelengths": 1.87, "electronic_permittivity": 3.51, "refractive_index_at_589_nm": 1.92, "refractive_index_at_589_nm_by_polarisation": {"across c": 1.93, "along c": 1.92}, "birefringence_at_long_wavelengths": 0.009, "birefringence_at_589_nm": 0.007, "abbe_number": 24, "onset_of_direct_absorption_at_1_per_μm_eV": 4.53, "onset_above_band_gap_eV": 0.99, "onset_of_direct_absorption_at_10_per_μm_eV": 4.79, "direct_absorption_at_589_nm_per_μm": 0, "efficiency_of_an_ideal_solar_cell_0.5_μm_thick_by_direct_absorption_percent": 0.2}, "structure": {"cell": {"a": 8.324, "c": 18.881}, "sites": [["Rb", "3a", 0, 0, 0], ["In", "3a", 0, 0, 0.2313], ["In", "3a", 0, 0, 0.7522], ["Np", "3a", 0, 0, 0.5293], ["Br", "9b", 0.0701, 0.3399, 0.1204], ["Br", "9b", 0.0823, 0.6873, 0.2992]], "relaxed_in": "r²SCAN+rVV10", "starting_structure": "a calculated one from the Alexandria database"}, "ground_state": {"method": "r²SCAN+rVV10", "program": "dft", "energy_above_hull_meV_per_atom": 80, "magnetic_order": "ferromagnetic", "kind_of_order_is_decided_in_this_method": false}, "notes_on_the_results": {"notes": ["Every transition is moved up by 1.73 eV, which makes the least direct gap 3.66 eV, as in HSE06. The band gap in HSE06 is 3.54 eV, and without phonons nothing is absorbed between the two.", "The transition across r²SCAN+rVV10's least direct gap, at the zone-boundary point k = (0, 0, 1.5), is forbidden or nearly so: its Kane energy 2|p|²/m is under 0.01 eV. The first transition at that point whose mean Kane energy is 1 eV or more lies 1.98 eV higher.", "Direct absorption that is under 1 per μm, but can still matter in a thick piece, begins at the least direct gap of 3.66 eV.", "Some polarisation reaches 1 per μm at 3.90 eV, but from 3.94 to 4.51 eV none does, and only at 4.61 eV do they all. By axis, it is first reached at 4.61 eV across c and 3.90 eV along c. In between, the strongest absorption falls back to 0.00 per μm, at 4.21 eV.", "Up to 11 eV, the mean ε₂, smoothed by 0.1 eV, has peaks of 4.6 at 5.9 eV, 6.0 at 7.3 eV and 3.8 at 10.3 eV.", "A weaker band lies below the main absorption, and the onset at 1 per μm may be either's.", "The remaining notes are on the crystal's structure and ground state.", "The crystal's relaxation moved far from the starting structure.", "The magnetic order is undecided, since the lowest states are too close to rank with confidence. The spins lie 7.9 Å or more apart and hardly couple, so they would be paramagnetic at all but the lowest temperatures."]}, "run_times": {"this_property": ["HSE06 single point with band energies, 2 runs (10 atoms, 3×3×3 k-mesh, bands at 3 k-points, spin-polarised): 3.9 to 4.0 min each on 16 vCPUs (Intel Xeon).", "PBEsol+U single point, 3 runs (10 atoms, 9 k-points, spin-polarised): 10 to 56 s each on 4 vCPUs (Intel Xeon), summing to 94 s.", "PBEsol+U search for the lowest filling of the orbitals (10 atoms, 9 k-points, spin-polarised, light settings): 43 s on 4 vCPUs (Intel Xeon).", "r²SCAN+rVV10 single point with independent-particle optics, 2 runs (10 atoms, 128 k-points, spin-polarised): 92 s (1 k-point for the optics, 34 empty bands) and 5.3 min (76 empty bands, k·p interpolation between the k-points) on 16 vCPUs.", "Together these used 4.1 vCPU-hours."]}}